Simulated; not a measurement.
{"formula": "La6CoRu2Au", "space_group": "R3", "property": "plasma frequency and Fermi velocity", "method": {"name": "r²SCAN", "program": "The DFT code and BoltzTraP2 26.3.1", "known_error": "In our tests on 28 metals, its plasma frequencies missed the measured ones by 13% in the median and were mostly too high, most of all in the magnets Fe and FeSn, at 1.7 and 2.6 times the measured."}, "notes": ["BoltzTraP2 interpolated the bands from 980 irreducible k-points. The sums over the Fermi surface are at 300 K, without spin–orbit coupling. The plasma frequency is Drude's, unscreened. All electrons are taken to have one mean free path λ, which isn't calculated. Correlations that make electrons heavier are left out.", "The remaining notes are on the crystal's structure and ground state.", "r²SCAN puts the magnetic metals Cr, Fe and Co too low in energy beside many of their compounds, so one that has been made can seem unstable, most of all where that element is among its competing phases."], "structure": {"cell": {"a": 7.192, "c": 19.664}, "sites": [["La", "9b", -0.0005, 0.6415, 0], ["La", "9b", 0.0019, 0.3531, 0.1736], ["Co", "3a", 0, 0, 0.595], ["Ru", "3a", 0, 0, 0.2435], ["Ru", "3a", 0, 0, 0.7527], ["Au", "3a", 0, 0, 0.0875]], "relaxed_in": "r²SCAN", "starting_structure": "a calculated one from the Alexandria database"}, "values": {"plasma_frequency_eV": 2.23, "rms_fermi_velocity_1e5_m_per_s": 3.25, "resistivity_times_mean_free_path_1e-16_ohm_m2": 34.2, "lowest_plasma_frequency_eV": 2.08, "highest_plasma_frequency_eV": 2.5, "resistivity_times_mean_free_path_along_best_axis_1e-16_ohm_m2": 27.1, "resistivity_times_mean_free_path_along_worst_axis_1e-16_ohm_m2": 39.3}, "ground_state": {"method": "r²SCAN", "program": "dft", "energy_above_hull_meV_per_atom": 128, "magnetic_order": "none"}, "notes_on_the_results": {"notes": ["The plasma frequency is 2.08 eV in the ab plane and 2.50 along c, with a root mean square of 2.23. On their own k-mesh, these sums have 0.53 states per eV and atom at the Fermi level.", "The resistivity times λ is 39.3 × 10⁻¹⁶ Ω m² in the ab plane and 27.1 along c, with a harmonic mean of 34.2."]}, "run_times": {"this_property": ["r²SCAN single point with band energies, 7 runs (10 atoms, 196 k-points): from 18 s (bands at 56 k-points) to 90 s (bands at 980 k-points) on 16 vCPUs, summing to 5.7 min.", "BoltzTraP2, band interpolation and Boltzmann transport, 4 runs (10 atoms, 6 bands): from 3 s (56 irreducible k-points) to 6 s (980 irreducible k-points) on 4 vCPUs (AMD EPYC), summing to 15 s.", "Together these used 92 vCPU-minutes."]}}